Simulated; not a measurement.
{"formula": "GeTe", "space_group": "R3m", "property": "Seebeck coefficient against doping and temperature", "of": {"carriers": "holes"}, "method": {"name": "Boltzmann equation at a constant relaxation time, on HSE06's bands with spin–orbit coupling", "program": "The DFT code and BoltzTraP2 26.3.1", "known_error": "In our tests on 16 doped crystals with gaps under 1 eV in r²SCAN, it missed 66 measured coefficients by 20 μV/K in the median, and nine in ten by under 70. Our tests had bands that were fitted to HSE06's levels at fewer k-points."}, "notes": ["The undoped values hang on the gap, and the coefficient above all on the assumption that electrons and holes have the same relaxation time. At 300 K they hold only for a perfect crystal, since a real one's defects can outnumber so few carriers.", "Each mass is that of one parabolic band with as many holes and the same conductivity or Seebeck coefficient. Those are of the holes alone, and count the undoped crystal's own among them.", "The values without an axis are for grains of all orientations side by side.", "While one sign of carrier conducts, the coefficient depends on how the relaxation time changes with energy, and not on its length. The second set of values has scattering in proportion to the density of states, which in doped crystals missed measurements by more, nearly always falling short, and sometimes had the wrong sign.", "Doping only moves the Fermi level in the static crystal's bands, which is crude at 10²¹ per cm³. Phonon drag and polarons are left out, and whether the crystal can be so doped or so heated isn't calculated.", "The remaining notes are on the crystal's structure and ground state.", "A real form can lie above another if it is made at high pressure or temperature. DFT can also misrank two forms, as r²SCAN puts rutile above anatase, and hcp Co above bcc.", "Without spin–orbit coupling, a narrow gap in r²SCAN+rVV10 of a compound of Sb, Te, Hg or Tl can be too wide as well as too narrow."], "caution": "The crystal's structure or ground state is in some doubt; see the notes after the results.", "values": {"net_doping_per_cm3": [1e+18, 1e+19, 1e+20, 1e+21], "seebeck_coefficient_microvolt_per_K": {"300 K": [470, 275, 114, 36], "600 K": [546, 375, 192, 68], "900 K": [110, 393, 246, 98]}, "seebeck_coefficient_with_scattering_by_density_of_states_microvolt_per_K": {"300 K": [424, 229, 62, 9], "600 K": [470, 310, 130, 24], "900 K": [55, 318, 177, 43]}, "seebeck_coefficient_by_axis_microvolt_per_K": {"a": {"300 K": [477, 282, 120, 34], "600 K": [561, 382, 196, 66], "900 K": [186, 406, 248, 96]}, "c": {"300 K": [451, 257, 96, 43], "600 K": [501, 355, 178, 76], "900 K": [-70, 349, 240, 106]}}, "conductivity_over_relaxation_time_1e18_per_ohm_m_s": {"300 K": [0.13, 1.3, 14, 120], "600 K": [0.14, 1.3, 13, 120], "900 K": [0.52, 1.4, 13, 110]}, "conductivity_over_relaxation_time_by_axis_1e18_per_ohm_m_s": {"a": {"300 K": [0.15, 1.5, 16, 140], "600 K": [0.16, 1.5, 16, 140], "900 K": [0.55, 1.6, 15, 130]}, "c": {"300 K": [0.11, 1.1, 9.4, 74], "600 K": [0.099, 0.93, 8.5, 72], "900 K": [0.47, 0.93, 8.0, 71]}}, "undoped_seebeck_coefficient_microvolt_per_K": {"300 K": -88, "600 K": -9, "900 K": -13}, "undoped_seebeck_coefficient_with_scattering_by_density_of_states_microvolt_per_K": {"300 K": -405, "600 K": -151, "900 K": -43}, "undoped_seebeck_coefficient_by_axis_microvolt_per_K": {"a": {"300 K": 244, "600 K": 137, "900 K": 68}, "c": {"300 K": -500, "600 K": -256, "900 K": -183}}, "undoped_conductivity_over_relaxation_time_1e18_per_ohm_m_s": {"300 K": 3.6e-05, "600 K": 0.035, "900 K": 0.51}, "undoped_conductivity_over_relaxation_time_by_axis_1e18_per_ohm_m_s": {"a": {"300 K": 2.9e-05, "600 K": 0.033, "900 K": 0.52}, "c": {"300 K": 4.8e-05, "600 K": 0.039, "900 K": 0.49}}, "undoped_carriers_of_each_sign_per_cm3": {"300 K": 120000000000000.0, "600 K": 1.3e+17, "900 K": 2e+18}, "fermi_level_below_the_valence_band_top_eV": {"300 K": [-0.08, -0.01, 0.09, 0.35], "600 K": [-0.21, -0.09, 0.06, 0.34], "900 K": [-0.29, -0.18, 0.01, 0.32]}, "conductivity_mass_in_electron_masses": {"300 K": [0.21, 0.21, 0.21, 0.24], "600 K": [0.21, 0.21, 0.21, 0.24], "900 K": [0.22, 0.22, 0.22, 0.25]}, "seebeck_mass_in_electron_masses": {"300 K": [0.83, 0.83, 0.91, 1.2], "600 K": [0.92, 0.93, 0.97, 1.2], "900 K": [1.0, 1.0, 1.0, 1.2]}, "highest_power_factor_over_relaxation_time_1e10_W_per_m_K2_s": {"300 K": 19, "600 K": 57, "900 K": 110}, "doping_at_that_power_factor_per_cm3": {"300 K": 2e+20, "600 K": 3e+20, "900 K": 7e+20}, "seebeck_coefficient_at_that_power_factor_microvolt_per_K": {"300 K": 87, "600 K": 119, "900 K": 115}, "with_a_coefficient_of_at_least_100_microvolt_per_K": {"highest_power_factor_over_relaxation_time_1e10_W_per_m_K2_s": {"300 K": 18}, "doping_at_that_power_factor_per_cm3": {"300 K": 1e+20}, "seebeck_coefficient_at_that_power_factor_microvolt_per_K": {"300 K": 100}}, "gap_of_these_bands_eV": 0.61}, "structure": {"cell": {"a": 4.172, "c": 10.811}, "sites": [["Ge", "3a", 0, 0, 0], ["Te", "3a", 0, 0, 0.4677]], "relaxed_in": "r²SCAN+rVV10", "starting_structure": "a calculated one from the Materials Project"}, "ground_state": {"method": "r²SCAN+rVV10", "program": "dft", "energy_above_hull_meV_per_atom": 24, "magnetic_order": "none"}, "notes_on_the_results": {"notes": ["HSE06's levels were calculated at every k-point. A rough fit to them, from r²SCAN's bands, served only to choose the first of those k-points.", "The bands have a gap of 0.61 eV.", "Within 0.3 eV of their top, the valence bands have maxima at a point near k = (0.15, 0.01, 0.81) (6 valleys, with one spin) and at a point near k = (0.17, 0, 0.75) (6 valleys, with one spin, 0.13 eV lower). Here k is in the reciprocal axes of the conventional cell. Valleys with a barrier of under 15 meV between them count as one. Where the coupling parts the spins, a valley that is named for a point may lie beside it. Where two bands cross, the interpolation can make the crossing look like a valley.", "The sums count the calculated bands' states within 1.2 eV of the band edges, with BoltzTraP2's limit on the Fermi function's argument (fd._FD_XMAX) set to 60. For the second set, our script finds the mean squared velocity at each energy in bins of 0.005 meV, on up to eight randomly shifted k-meshes.", "BoltzTraP2 interpolated the bands from 613 k-points that symmetry leaves distinct, and misses further points near the edges by about 6 meV. As a check, the sums were repeated with those further points in the interpolation, with other random shifts. That changes the given tables of Seebeck coefficients and conductivities by 2% or less, with a coefficient's size taken as at least 86 μV/K and at most 500.", "The undoped crystal's own electrons and holes change the coefficient by 10 μV/K or more up to 10¹⁸ per cm³ at 600 K and up to 10¹⁹ at 900 K, and the second set's often at heavier doping and lower temperature too. Those values hang on the gap, and on giving electrons and holes the same relaxation time.", "The highest power factor is sought among the dopings of 10¹⁷ to 10²¹ per cm³ that give the coefficient the carriers' own sign, and leave the Fermi level within 0.5 eV of the gap. At 300 K its coefficient is under 100 μV/K in size, so the carriers' own conduction of heat would leave a poor thermoelectric.", "The remaining notes are on the crystal's structure and ground state.", "The crystal lies 24 meV per atom above another structure of this formula, one from Alexandria in space group R-3m, whose strongest bonds, judged by their lengths, form layers."]}, "run_times": {"this_property": ["r²SCAN single point, 2 runs (2 atoms): 1 s (196 k-points) and 2 s (9×9×9 k-mesh) on 4 vCPUs (AMD EPYC).", "r²SCAN single point with band energies, 3 runs (2 atoms, 432 k-points): from 2 s (bands at 11 k-points) to 5 s (bands at 249 k-points) on 4 vCPUs (AMD EPYC), summing to 11 s.", "r²SCAN+SOC single point with band energies, 6 runs (2 atoms, 7×7×7 k-mesh): from 9 s (bands at 4 k-points) to 39 s (bands at 291 k-points) on 4 vCPUs, summing to 2.2 min.", "Gaussian-process model of a hybrid's correction to the bands, 4 runs: 1 to 2 s each on 4 vCPUs (AMD EPYC), summing to 7 s.", "HSE06+SOC single point with band energies, 3 runs (2 atoms, 5×5×5 k-mesh, light settings): from 1.9 min (bands at 28 k-points) to 4.7 min (bands at 20 k-points) on 16 vCPUs, summing to 8.9 min.", "HSE06+SOC single point with band energies, 2 runs (2 atoms, 5×5×5 k-mesh, light settings): 6.9 min (bands at 323 k-points) and 7.5 min (bands at 322 k-points) on 16 vCPUs (Intel Xeon).", "BoltzTraP2, band interpolation and Boltzmann transport, 2 runs (2 atoms, 8 bands): 23 s (613 irreducible k-points) and 24 s (645 irreducible k-points) on 4 vCPUs (AMD EPYC).", "BoltzTraP2, band interpolation and search for valleys (2 atoms, 8 bands, 613 irreducible k-points): 8 s on 4 vCPUs (AMD EPYC).", "Together these used 6.5 vCPU-hours."]}}